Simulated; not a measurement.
{"formula": "ZnS", "space_group": "P3m1", "property": "effective masses", "method": {"name": "r²SCAN without spin–orbit coupling or phonons, as the bare bands' conductivity masses, averaged over each edge's carriers at 300 K", "program": "The DFT code and BoltzTraP2 26.3.1", "known_error": "In our tests against HSE06 with spin–orbit coupling, r²SCAN's mean masses were 8% off for the electrons of 12 semiconductors and 13% off for the holes of nine, which were mostly too light."}, "notes": ["A carrier's mass is the harmonic mean over directions.", "The distance to the next band is the least at one k-point, among the states within 0.1 eV of the edge.", "Spin–orbit coupling splits a degenerate valence top, and can make the holes' density-of-states mass lighter.", "The remaining notes are on the crystal's structure and ground state.", "The gap in r²SCAN is typically 20 to 30% too narrow, by our tests."], "structure": {"cell": {"a": 3.811, "c": 74.723}, "sites": [["Zn", "1a", 0, 0, 0], ["Zn", "1a", 0, 0, 0.0834], ["Zn", "1a", 0, 0, 0.2083], ["Zn", "1a", 0, 0, 0.2918], ["Zn", "1a", 0, 0, 0.4167], ["Zn", "1a", 0, 0, 0.5001], ["Zn", "1a", 0, 0, 0.6251], ["Zn", "1a", 0, 0, 0.75], ["Zn", "1a", 0, 0, 0.875], ["Zn", "1b", "1/3", "2/3", 0.0417], ["Zn", "1b", "1/3", "2/3", 0.1667], ["Zn", "1b", "1/3", "2/3", 0.3334], ["Zn", "1b", "1/3", "2/3", 0.4584], ["Zn", "1b", "1/3", "2/3", 0.5834], ["Zn", "1b", "1/3", "2/3", 0.7083], ["Zn", "1b", "1/3", "2/3", 0.7918], ["Zn", "1b", "1/3", "2/3", 0.9167], ["Zn", "1c", "2/3", "1/3", 0.1251], ["Zn", "1c", "2/3", "1/3", 0.25], ["Zn", "1c", "2/3", "1/3", 0.375], ["Zn", "1c", "2/3", "1/3", 0.5418], ["Zn", "1c", "2/3", "1/3", 0.6667], ["Zn", "1c", "2/3", "1/3", 0.8334], ["Zn", "1c", "2/3", "1/3", 0.9584], ["S", "1a", 0, 0, 0.0312], ["S", "1a", 0, 0, 0.1146], ["S", "1a", 0, 0, 0.2396], ["S", "1a", 0, 0, 0.323], ["S", "1a", 0, 0, 0.4479], ["S", "1a", 0, 0, 0.5313], ["S", "1a", 0, 0, 0.6563], ["S", "1a", 0, 0, 0.7813], ["S", "1a", 0, 0, 0.9063], ["S", "1b", "1/3", "2/3", 0.073], ["S", "1b", "1/3", "2/3", 0.1979], ["S", "1b", "1/3", "2/3", 0.3646], ["S", "1b", "1/3", "2/3", 0.4897], ["S", "1b", "1/3", "2/3", 0.6146], ["S", "1b", "1/3", "2/3", 0.7396], ["S", "1b", "1/3", "2/3", 0.823], ["S", "1b", "1/3", "2/3", 0.9479], ["S", "1c", "2/3", "1/3", 0.1563], ["S", "1c", "2/3", "1/3", 0.2813], ["S", "1c", "2/3", "1/3", 0.4063], ["S", "1c", "2/3", "1/3", 0.573], ["S", "1c", "2/3", "1/3", 0.6979], ["S", "1c", "2/3", "1/3", 0.8646], ["S", "1c", "2/3", "1/3", 0.9896]], "relaxed_in": "r²SCAN", "starting_structure": "a calculated one from the Materials Project"}, "values": {"electron_mass_mₑ": 0.21, "electron_density_of_states_mass_mₑ": 0.2, "effective_density_of_conduction_states_at_300_K_per_cm3": 2.3e+18, "conduction_bottom_at": "Γ", "distance_to_the_next_conduction_band_eV": 0.0, "hole_mass_mₑ": 1.4, "hole_masses_by_direction_mₑ": {"in the ab plane": 1.1, "along c": 2.3}, "hole_density_of_states_mass_mₑ": 1.9, "effective_density_of_valence_states_at_300_K_per_cm3": 6.8e+19, "valence_top_at": "Γ", "distance_to_the_next_valence_band_eV": 0.0}, "measured": ["Measured on ZnS (phase not stated): electron mass 0.28 m_e (at Γ).", "Measured on ZnS (F-43m): electron mass 0.2 m_e (infrared cyclotron resonance in pulsed fields).", "Measured on ZnS (phase not stated): hole mass 0.59 m_e.", "Measured on ZnS (hexagonal): hole mass 0.49 m_e (in the basal plane, heavy hole).", "Measured on ZnS (phase not stated): hole mass 1.4 m_e (along c).", "Measured on ZnS (phase not stated): hole mass 0.57 m_e (average weighted mass).", "Measured on ZnS (α, P63mc): hole mass 0.5 m_e (in the basal plane)."], "ground_state": {"method": "r²SCAN", "program": "dft", "energy_above_hull_meV_per_atom": 0, "magnetic_order": "none"}, "notes_on_the_results": {"notes": ["Two bands meet at the valence top, to within 5 meV."]}, "run_times": {"this_property": ["r²SCAN single point with band energies, 8 runs (48 atoms, 36 k-points): from 17 s (bands at 16 k-points) to 6.9 min (bands at 160 k-points) on 16 vCPUs, summing to 22 min.", "BoltzTraP2, band interpolation and Boltzmann transport (48 atoms, 34 bands, 116 irreducible k-points): 44 s on 4 vCPUs (AMD EPYC).", "Together these used 5.9 vCPU-hours."]}}